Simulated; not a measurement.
{"formula": "HfTi2As", "space_group": "Cmcm", "property": "magnetic ground state among collinear orders", "method": {"name": "r²SCAN", "program": "dft", "known_error": "On metals with no moment on V to Ni or in an f shell in our tests, it told rightly whether a magnet has a net moment or is an antiferromagnet in 4 of 7, gave moments to 7 of 18 that have no magnetic order, and made weak magnets' moments several times too large. Its competing phases and elements may have used any of our builds. Put on one zero, their energies agreed within 0.13 meV per atom in nine of ten, but about one magnetic run in fifty ended in another state."}, "notes": ["The moments are spins alone, and a site's is that within a sphere whose radius is about 0.4 of its atom's shortest bond.", "The values with spin–orbit coupling rest on a further run, with no atom moved and the spins started along c. All the others leave it out."], "caution": "Some of these results are doubtful; see the notes after them.", "values": {"magnetic_order": "antiferromagnetic", "kind_of_order_is_decided_in_this_method": false, "net_moment_μB_per_formula_unit": 0.0, "site_moments_μB": {"Ti": [0.15, -0.15]}, "with_spin_orbit": {"sizes_of_spin_moments_μB": {"Ti": 0.15}}, "without_it_on_the_same_k_points": {"sizes_of_spin_moments_μB": {"Ti": 0.15}}, "list_of_orders": [{"order": "the ground state's order (spins opposed in all of the Ti–Ti pairs at 2.83 Å)", "energy_meV_per_magnetic_atom": -1.2}, {"order": "no moments", "energy_meV_per_magnetic_atom": 0}]}, "structure": {"cell": {"a": 3.514, "b": 9.989, "c": 7.982}, "sites": [["Hf", "4c", 0, 0.0552, 0.25], ["Ti", "8f", 0, 0.3621, 0.0401], ["As", "4c", 0, 0.7705, 0.25]], "relaxed_in": "r²SCAN", "starting_structure": "a calculated one from the Alexandria database"}, "ground_state": {"method": "r²SCAN", "program": "dft", "energy_above_hull_meV_per_atom": 0}, "notes_on_the_results": {"notes": ["By their coarse meshes of k-points, the list's energies can be several meV off.", "The magnetic order is undecided, since the lowest states are too close to rank with confidence. The values are for one of them. Spins are opposed in all of the Ti–Ti pairs at 2.83 Å and in none at 2.92 Å. Only some starts reach its moments, and DFT often gives such a metal moments that the real one lacks, so this one's may not be real.", "This is the lowest state found from 15 collinear starts. The list's distances and energies, per Ti, are from rougher runs with fewer k-points, on the structure relaxed from parallel spins. With the full k-points, and relaxed only where that promised a gain, this state lies 1.3 meV per Ti below the state without moments. Relaxing this order promised next to no gain, so its structure is the one to which the parallel start relaxed."]}}